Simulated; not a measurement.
{"formula": "Sc4C2TeSe", "space_group": "P-6m2", "property": "electric field gradients and quadrupole couplings", "method": {"name": "r²SCAN", "program": "dft", "known_error": "In our tests on 74 crystals, 83 quadrupole couplings of various elements lay typically 10% from the measured ones, and within 25% four times in five, though small ones can be far off."}, "notes": ["The gradients are for atoms at rest. Vzz is the tensor's principal value of largest size. A coupling is the size of eQVzz/h, for the isotope's tabulated quadrupole moment Q (Stone, IAEA, INDC(NDS)-0833, 2021). A site's number counts its element's sites in the structure's order.", "Spin–orbit coupling is left out, which can move the gradients at and beside Te. In our tests it moved some heavy elements' by next to nothing, and Bi's in Bi₂Se₃ by over half."], "caution": "Some of these results are doubtful; see the notes after them.", "structure": {"cell": {"a": 3.535, "c": 12.774}, "sites": [["Sc", "2g", 0, 0, 0.3555], ["Sc", "2h", "1/3", "2/3", 0.1689], ["C", "2i", "2/3", "1/3", 0.2594], ["Te", "1a", 0, 0, 0], ["Se", "1d", "1/3", "2/3", 0.5]], "relaxed_in": "r²SCAN", "starting_structure": "a calculated one from the Open Quantum Materials Database"}, "values": {"sites": {"Sc1": {"Vzz_1e21_V_per_m2": 0.19, "asymmetry": 0.0, "Vzz_axis": "along c", "isotope": "45Sc", "quadrupole_coupling_size_MHz": 0.993, "highest_NQR_line_MHz": 0.213}, "Sc2": {"Vzz_1e21_V_per_m2": 1.34, "asymmetry": 0.0, "Vzz_axis": "along c", "isotope": "45Sc", "quadrupole_coupling_size_MHz": 7.11, "highest_NQR_line_MHz": 1.52}, "C": {"Vzz_1e21_V_per_m2": 0.28, "asymmetry": 0.0}, "Te": {"Vzz_1e21_V_per_m2": 3.57, "asymmetry": 0.0}, "Se": {"Vzz_1e21_V_per_m2": 4.99, "asymmetry": 0.0}}}, "ground_state": {"method": "r²SCAN", "program": "dft", "energy_above_hull_meV_per_atom": 0, "magnetic_order": "none"}, "notes_on_the_results": {"notes": ["At C, Te and Se, a coarser mesh of k-points may change the gradient by up to a quarter, or by 0.04 × 10²¹ V/m² where it is small."]}, "run_times": {"this_property": ["r²SCAN single point with electric field gradients (8 atoms, 3,703 k-points): 16 s on 16 vCPUs (AMD EPYC).", "r²SCAN single point with electric field gradients (8 atoms, 1,620 k-points): 32 s on 4 vCPUs (AMD EPYC).", "Together these used 6.4 vCPU-minutes."]}}